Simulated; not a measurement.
{"formula": "ZnMoTeO6", "space_group": "P2_12_12", "property": "spin–orbit splittings at the band edges", "method": {"name": "r²SCAN with spin–orbit coupling", "program": "dft", "known_error": "In our tests on 11 semiconductors with no atom heavier than tellurium, r²SCAN's split-off energies were typically 5% under the measured ones (in Carrier and Wei, arXiv:cond-mat/0403409), while its gaps are usually too narrow, and its spin splittings have had only one test against measurement (Sakano et al., arXiv:1205.3005)."}, "notes": ["The bands, and so the gap, were made self-consistent with spin–orbit coupling, with no atom moved.", "Coordinates of k are in the reciprocal axes of the conventional cell.", "The remaining notes are on the crystal's structure and ground state.", "In a wide-gap oxide of Ti, V, Nb, Ta, Mo or W, the gap in r²SCAN+rVV10 is typically 0 to 15% below the measured edge of absorption, by our tests."], "values": {"r²SCAN_gap_without_the_coupling_eV": 3.27, "r²SCAN_gap_with_the_coupling_eV": 3.24, "valence_top_at": "near k = (0.35, 0.43, 0.5)", "conduction_bottom_at": "near k = (0.47, 0, 0.5)", "valence_spin_splitting_meV": 15, "conduction_spin_splitting_meV": 26, "conduction_spin_splitting_coefficient_α_eV_Å": 0.34}, "structure": {"cell": {"a": 5.019, "b": 5.241, "c": 8.812}, "sites": [["Zn", "2a", 0, 0, 0.0237], ["Mo", "2b", 0, 0.5, 0.6892], ["Te", "2b", 0, 0.5, 0.2478], ["O", "4c", 0.1523, 0.2845, 0.5722], ["O", "4c", 0.2238, 0.6745, 0.1072], ["O", "4c", 0.2367, 0.1772, 0.2068]], "relaxed_in": "r²SCAN+rVV10", "starting_structure": "a measured one from the Crystallography Open Database"}, "ground_state": {"method": "r²SCAN+rVV10", "program": "dft", "energy_above_hull_meV_per_atom": 13, "magnetic_order": "none"}, "notes_on_the_results": {"notes": ["Without the coupling, neither edge is a threefold level that lies clear of the other bands, so no split-off energy is given.", "Spins at the valence edge: the band's two branches lie 15 meV apart. The edge is a valley away from the k-points at which time reversal makes them meet, so it has no Rashba coefficient.", "Spins at the conduction edge: the band's two branches lie 26 meV apart. The edge lies 0.039 Å⁻¹ from the zone-boundary point k = (0.5, 0, 0.5), where time reversal makes them meet, and 7.0 meV lower than the band there. Near that point they part by 2αk, with a linear coefficient α of 0.34 eV Å along [1 0 0] and next to nothing across it. The spins keep mostly to one axis, along [1 0 0]. Their component along it makes up 100% of their squared length, with each direction of k weighted by its splitting squared."]}, "run_times": {"this_property": ["r²SCAN single point, 2 runs (18 atoms): 14 s (150 k-points) and 15 s (48 k-points) on 4 vCPUs.", "r²SCAN single point with band energies (18 atoms, 48 k-points, bands at 71 k-points): 14 s on 16 vCPUs (AMD EPYC).", "r²SCAN single point with band energies, 2 runs (18 atoms, 48 k-points): 17 s (bands at 17 k-points) and 19 s (bands at 46 k-points) on 4 vCPUs (AMD EPYC).", "r²SCAN+SOC single point with band energies (18 atoms, 48 k-points, with a search for the band edges): 7.3 min on 16 vCPUs (Intel Xeon).", "Together these used 2.1 vCPU-hours."]}}